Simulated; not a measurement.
{"title": "Co-reactant's ligand exchange, on α-cristobalite SiO₂(101) with 4.9 single silanols per nm²: first SiH(NMe₂)₃ binds at O–H and loses NMe₂ as HNMe₂; and in this step iPrOH replaces the grafted group's NMe₂ with OiPr, releasing HNMe₂", "sort": "co-reactant's ligand exchange", "process": "Steps of this sort occur in a co-reactant's half-cycle of atomic layer deposition. These molecules and this surface are one of many combinations that were calculated for comparison, and need not be a working process.", "equation": "O–SiH(NMe₂)₂* + iPrOH → O–SiH(NMe₂)(OiPr)* + HNMe₂", "notation": "A star marks what is bound to the surface. The atoms before a grafted atom count the surface's hydrogens that its ligands have taken, and it may be bonded to more. NMe₂ is dimethylamido.", "surface": "α-cristobalite SiO₂(101) with 4.9 single silanols per nm², carrying the product of O–H* + SiH(NMe₂)₃ → O–SiH(NMe₂)₂* + HNMe₂. Its Si atom is bonded to one O of the face's own", "molecules": ["SiH(NMe₂)₃, tris(dimethylamino)silane (3DMAS)", "iPrOH, isopropanol", "HNMe₂, dimethylamine"], "series": [{"series": "on α-cristobalite SiO₂(101) with 4.9 single silanols per nm²: first SiHL₃ binds at O–H and loses L as HL; and in this step iPrOH replaces the grafted group's L with OiPr, releasing HL", "what_changes": "the ligand L", "here": "NMe₂"}, {"series": "on α-cristobalite SiO₂(101) with 4.9 single silanols per nm²: first a precursor of Si binds at O–H and loses NMe₂ as HNMe₂; and in this step iPrOH replaces the grafted group's NMe₂ with OiPr, releasing HNMe₂", "what_changes": "the rest of the precursor", "here": "SiH(NMe₂)₃"}, {"series": "on α-cristobalite SiO₂(101) with 4.9 single silanols per nm²: first SiH(NMe₂)₃ binds at O–H and loses NMe₂ as HNMe₂; and in this step HY replaces the grafted group's NMe₂ with Y, releasing HNMe₂", "what_changes": "the molecule HY", "here": "iPrOH"}], "method": {"slab": "The slab was cut from the bulk crystal, with two sheets of tetrahedra. Its lowest layers are held at the bulk's places, and their cut bonds are capped with H. Its top was annealed with the learned potential PET-MAD-S 1.6, and r²SCAN+rVV10 then chose among several forms. The cell has r²SCAN+rVV10's own lattice constants. For this record DFT relaxed all but the 40 held atoms of the slab's 131 (Si₃₃C₄H₂₈N₂O₆₄), in a periodic cell of 12.86 by 12.86 Å at 99° (1.63 nm²) that is 27.5 Å high. Any DFT that went into making the slab beforehand, as for its lattice constants, was done in our DFT code, another plane-wave PAW code.", "dft": "Plane-wave PAW DFT in VASP 6.6.1, with a cutoff of 500 eV, the Γ point alone, Gaussian smearing of 0.01 eV and a dipole correction. Each gas is one molecule in a box, at the same cutoff. The PAW datasets are VASP's C_GW_new, H_GW, N_GW_new, O_GW_new and Si, whose projectors are applied in real space on slabs. Structures were converged on r²SCAN+rVV10's own forces, to 0.03 eV/Å unless a doubt says otherwise, by our optimiser, in which a learned potential only chooses the next point. Each energy is then a single point from a fresh start, with its total moment held at a whole number. Where a closed shell on a slab had orbitals that polarise easily, or a narrow gap, a start with opposed moments was tried too, and a triplet if that won, if the gap was narrow or, in r²SCAN+rVV10, if one atom had filled and empty levels close together. A molecule with a small gap was tried at other total moments. Other methods began from r²SCAN+rVV10's moments, and on a slab kept an open shell's total. The lowest state is given, and that search can miss a lower one. The values in HSE06-D3(BJ), rev-vdW-DF2 and RPBE are such single points on r²SCAN+rVV10's structures, and not those methods' own minima or saddles. RPBE has no dispersion term, so can put a state that dispersion binds, as it does a large adsorbed molecule, far too high. Short launches in RPBE start each run, seed its spins, and print the charges of r²SCAN+rVV10's orbitals, which they then hold still. Their energies and forces, of which VASP can warn, aren't used.", "search": "Paths were searched with the potential PET-MAD (PET-MAD-S 1.6, learned from r²SCAN without spin), with D3(BJ) added. From 6 choices of reacting atoms it relaxed 202 poses with the bonds half made, tried to climb from 34 of them to saddles, and drove the bonds from 20 other starts, and found 42 paths, repeats included. The choices were of these sorts: at the grafted Si, with the molecule's hydrogen going straight to the NMe₂; at the grafted Si, with the molecule's proton passed on by an OH bonded to one Si. A second learned potential made 152 further searches for saddles and relaxed 200 poses of the adsorbed gas. The path that is given began as the second potential's proposal. 10 of the lowest paths were then tried in DFT. The record gives one that runs downhill from the gas if there is one, and otherwise the lowest, preferring those without side reactions. Each saddle has a negative curvature in DFT, and was followed down on both sides. A lower path, or another reaction altogether, may exist. Any barrier between the gas and the path's start wasn't searched for in DFT.", "clusters": "A value “on a cluster” is the slab's in HSE06-D3(BJ), plus the named method's less HSE06-D3(BJ)'s on C5H22N2O3Si2, which is cut from each structure around the reacting atoms, with H on its 6 cut bonds. A gas is its own cluster. Those runs are PySCF's, all-electron and scalar-relativistic (X2C), with density fitting and no counterpoise correction. The functionals are in x2c-TZVPPall with added diffuse functions, and the VV10 and rVV10 terms are evaluated on densities that were converged without them. Whatever the cluster leaves out, such as most of a molecule's binding by dispersion, stays the hybrid's. As a test of the cut, the change from r²SCAN+rVV10 to HSE06-D3(BJ) in the reaction energy differs by 0.00 eV between cluster and slab, or 0% of that value. In six other cases, ωB97M-V's values on a cluster lay a mean 0.07 eV (6%) from its values on the whole slab in our DFT code, mostly binding more, and 0.19 eV (25%) for one adsorption.", "zero_point_terms": "They are harmonic, from the vibrations of 20 atoms at and around the reacting bonds, with all the others held. Each is for r²SCAN+rVV10's own states, and needn't suit a method whose value is between others. None is given for a value whose free molecule isn't wholly among those atoms. DFT's are from central differences of 0.03 Å, which soften the turning of an X–H, so that a free H₂'s or HF's reads up to about 200i cm⁻¹. "}, "known_errors": ["This sort of step missed our check against measurements. Against 4 measured apparent activation energies, of silanes with silica's OH and of water with Al–CH₃, with zero-point terms added, r²SCAN+rVV10 was off by 0.27 eV on average (31% of their mean size), and too low in 2. On the same structures the error was 0.26 eV (30%) in HSE06-D3(BJ), 0.28 eV (33%) in rev-vdW-DF2, 0.48 eV (56%) in RPBE. Of 5 differences over 0.3 eV between those cases, r²SCAN+rVV10 had the right sign in 3, and was off by 0.45 eV (55%) on average. One reference was measured in supercritical CO₂, and one is our slope through two measured rates. No barrier of a metal precursor, or on a nitride, was checked. As a rough test of energies, one molecule's ligand exchanges in r²SCAN+rVV10 released this share of a whole cycle's measured heat, which includes the film's condensation: 72% for Al₂O₃. These checks, and any counts of repeated searches, are from calculations in our DFT code, another code. On our DFT code's structures for 81 cases, VASP's barriers and energies differed from that code's by a mean 0.016 eV in r²SCAN+rVV10 (1.4% of their mean size), by 0.009 eV or less in HSE06-D3(BJ) and RPBE (under 1%), and by 0.031 eV in rev-vdW-DF2 (3%). In the 38 quickest of 64 cases that were repeated whole, r²SCAN+rVV10's values differed by a median 0.013 eV (1%). But three of those searches ended with another path or site, and had values up to fourfold, or 1.5 eV, apart.", "In 97 random steps of this kind, searched with one potential, a second search with twice the tries found a path more than 0.1 eV lower, or one with no barrier, in 16, where barriers averaged 0.9 eV. Three slower ones hadn't ended, and neither search can find a mechanism that wasn't among its routes.", "In our DFT code, a finer k-mesh moved barriers and reaction energies by under 0.01 eV on average (under 1%), and by 0.17 eV at most.", "Energies are electronic ones, extrapolated to no smearing, with no zero-point, thermal or entropy terms and no spin–orbit coupling. They hold for this slab and coverage, and the slab's size wasn't varied for this case."], "doubts": ["Some of these results are doubtful; see the notes after them."], "reacting_bonds": {"site_and_mechanism": "at the grafted Si, with the molecule's proton passed on by an OH bonded to one Si", "bonds_to_form": ["Si112–O135", "H143–O105", "H109–N115"], "bonds_to_break": ["O135–H143", "O105–H109"], "bonds_free_to_break_or_stay": ["Si112–N115"]}, "outcome": "Two saddles were found on the path.", "values": [{"quantity": "barrier", "definition": "The energy of saddle 2 less that of the adsorbed complex. It's the path's largest rise from a minimum to a later saddle. The path itself starts 0.79 eV above the latter, and no barrier between those two was calculated.", "eV": null}, {"quantity": "saddle's energy from the gas", "definition": "The energy of saddle 2 less that of the reactants apart. It's negative where the saddle lies below the gas's level.", "eV": null}, {"quantity": "reverse barrier", "definition": "The energy of saddle 2 less that of the path's end. It's the largest such rise on the way back from the path's end.", "eV": null}, {"quantity": "adsorption energy", "definition": "The energy of the adsorbed complex less that of the reactants apart. It's negative where the gas binds, before it reacts. Only places near the reacting sites were searched.", "eV": {"r²SCAN+rVV10": -0.9, "HSE06-D3(BJ)": -0.87, "rev-vdW-DF2": -0.83, "RPBE": -0.06, "ωB97M-V on a cluster": -0.87}, "agreement": "The slab's 3 methods with dispersion agree on the sign, and span 0.07 eV, or 8% of r²SCAN+rVV10's value. RPBE, without dispersion, has the same sign as r²SCAN+rVV10."}, {"quantity": "reaction energy", "definition": "The energy of the products apart less that of the reactants apart. It's negative where the step releases energy. The surface after was relaxed from this path's end, and may not be in its lowest form.", "eV": {"r²SCAN+rVV10": -0.48, "HSE06-D3(BJ)": -0.44, "rev-vdW-DF2": -0.4, "RPBE": -0.4, "ωB97M-V on a cluster": -0.45}, "agreement": "The slab's 3 methods with dispersion agree on the sign, and span 0.08 eV, or 17% of r²SCAN+rVV10's value. RPBE, without dispersion, has the same sign as r²SCAN+rVV10."}, {"quantity": "reaction energy to the lowest product found", "definition": "The same equation's energy, to the lowest product of a separate search over sites and conformers, which a learned potential proposed and DFT relaxed. No path to that product was calculated. This case's series take this value. Its route or site, before it relaxed: at the grafted Si, with the molecule's proton passed on by an OH bonded to one Si. In it O105 is bonded to H143 and Si82; Si112 is bonded to H113, O104, O135 and N115; O135 is bonded to C133 and Si112; H143 is bonded to O105.", "eV": {"r²SCAN+rVV10": -0.72, "HSE06-D3(BJ)": -0.68, "rev-vdW-DF2": -0.64, "RPBE": -0.44}, "agreement": "The slab's 3 methods with dispersion agree on the sign, and span 0.08 eV, or 11% of r²SCAN+rVV10's value. RPBE, without dispersion, has the same sign as r²SCAN+rVV10."}, {"quantity": "reaction energy before anything leaves", "definition": "The energy of the path's end less that of the reactants apart.", "eV": {"r²SCAN+rVV10": -0.89, "HSE06-D3(BJ)": -0.85, "rev-vdW-DF2": -0.78, "RPBE": -0.24, "ωB97M-V on a cluster": -0.84}, "agreement": "The slab's 3 methods with dispersion agree on the sign, and span 0.11 eV, or 12% of r²SCAN+rVV10's value. RPBE, without dispersion, has the same sign as r²SCAN+rVV10."}, {"quantity": "desorption energy of what leaves", "definition": "The energy of the products apart less that of the path's end. It includes the surface's relaxation afterwards, and no barrier to it was searched for.", "eV": {"r²SCAN+rVV10": 0.41, "HSE06-D3(BJ)": 0.41, "rev-vdW-DF2": 0.38, "RPBE": -0.16, "ωB97M-V on a cluster": 0.39}, "agreement": "The slab's 3 methods with dispersion agree on the sign, and span 0.03 eV, or 7% of r²SCAN+rVV10's value. RPBE, without dispersion, has the opposite sign to r²SCAN+rVV10.", "zero_point_term_to_add_eV": {"r²SCAN+rVV10": -0.02}}], "notes": ["Where two minima follow each other on the path, the saddle between them wasn't located. They can differ in conformation or in bonding.", "No rate is given, since the barrier or the vibrations that were calculated don't support one.", "HSE06-D3(BJ)'s exact exchange is on VASP's coarser grid (PRECFOCK = Fast). "], "states": {"about": "All of these are r²SCAN+rVV10's, unless a key names another method. An atom's number is its place in the cell, and a bonded neighbour is any atom within about 1.3 times the sum of the covalent radii, which at a saddle can be a mere contact. Energies count from the surface before the step, with any arriving gas far away. An imaginary wavenumber is from DFT's curvature along a direction that the optimiser's model gave, so its size is roughly a lower limit. Stiff vibrations are the harmonic ones above 1300 cm⁻¹, of the atoms around the reacting bonds alone. A slab's gap and edges are those of the whole thin slab at its k-points, surface states and underside included, so they aren't the material's own. Where a molecule has no bound empty level, its LUMO is a state of its box. The dipole is the whole cell's, and is positive where its positive end is on top. Bader's charges are from VASP's smooth valence density, in basins that critic2 found, and in tests lay up to 0.23 e from those of our DFT code (about 6% of Si's, and 10% of H's). ", "in_order": [{"state": "the surface before the step", "is": "a minimum", "lengths_Å": {"H109–N115": 3.47, "O105–H109": 0.98, "Si112–N115": 1.76}, "bonded_neighbours_Å": {"O105": "H109 0.98, Si82 1.63", "H109": "O105 0.98", "Si112": "H113 1.48, O104 1.63, N124 1.69, N115 1.76", "N115": "C116 1.47, C114 1.47, Si112 1.76"}, "bader_charges_e": {"O105": -1.5, "H109": 0.7, "Si112": 3.01, "N115": -1.5}, "gap_eV": {"r²SCAN+rVV10": 4.43, "HSE06-D3(BJ)": 5.27}, "band_edges_from_the_vacuum_eV": {"r²SCAN+rVV10": {"highest_filled": -5.45, "lowest_empty": -1.02}, "HSE06-D3(BJ)": {"highest_filled": -6.13, "lowest_empty": -0.86}}, "dipole_e_Å": 0.43}, {"state": "the arriving gas", "is": "a molecule of C₃H₈O", "lengths_Å": {"O135–H143": 0.96}, "stiff_vibrations_per_cm": [1335, 1385, 2952, 3783], "bonded_neighbours_Å": {"O135": "H143 0.96, C133 1.43", "H143": "O135 0.96"}, "bader_charges_e": {"O135": -1.18, "H143": 0.61}, "homo_lumo_gap_eV": {"r²SCAN+rVV10": 6.25, "HSE06-D3(BJ)": 6.87}}, {"state": "the adsorbed complex", "is": "a minimum off the path, the lowest that was found with the gas whole, which may lie at another site", "energy_eV": -0.9, "lengths_Å": {"O135–H143": 0.98, "O135–H103": 1.7, "H143–O98": 1.82}, "bonded_neighbours_Å": {"O98": "H101 1.02, Si74 1.62", "H103": "O100 0.99", "O135": "H143 0.98, C133 1.45", "H143": "O135 0.98"}, "bader_charges_e": {"O98": -1.51, "H103": 0.67, "O135": -1.24, "H143": 0.68, "sum over the atoms from the gas": 0.02}, "gap_eV": {"r²SCAN+rVV10": 4.39, "HSE06-D3(BJ)": 5.23}, "dipole_e_Å": 0.42}, {"state": "the path's start", "is": "a minimum", "energy_eV": -0.11, "lengths_Å": {"Si112–O135": 5.04, "H143–O105": 2.07, "H109–N115": 2.38, "O135–H143": 0.97, "O105–H109": 0.98, "Si112–N115": 1.74}}, {"state": "saddle 1", "is": "a saddle", "energy_eV": 0.06, "lengths_Å": {"Si112–O135": 4.86, "H143–O105": 2.14, "H109–N115": 1.35, "O135–H143": 0.97, "O105–H109": 1.22, "Si112–N115": 1.8}, "angles_deg": {"H143–O135–Si112": 65, "N115–Si112–O135": 43, "O135–H143–O105": 162, "H109–O105–H143": 92, "O105–H109–N115": 168, "Si112–N115–H109": 121}, "imaginary_wavenumber_per_cm": 927, "bonded_neighbours_Å": {"O105": "H109 1.22, Si82 1.60", "H109": "O105 1.22, N115 1.35", "Si112": "H113 1.47, O104 1.64, N124 1.68, N115 1.80", "N115": "H109 1.35, C116 1.49, C114 1.49, Si112 1.80", "O135": "H143 0.97, C133 1.43", "H143": "O135 0.97"}, "bader_charges_e": {"O105": -1.51, "H109": 0.59, "Si112": 2.99, "N115": -1.45, "O135": -1.19, "H143": 0.61}, "gap_eV": {"r²SCAN+rVV10": 4.51, "HSE06-D3(BJ)": 5.36}, "dipole_e_Å": 0.31}, {"state": "intermediate 1", "is": "a minimum", "energy_eV": -0.32, "lengths_Å": {"Si112–O135": 4.77, "H143–O105": 1.67, "H109–N115": 1.05, "O135–H143": 0.99, "O105–H109": 3.22, "Si112–N115": 1.85}}, {"state": "intermediate 2", "is": "a minimum", "energy_eV": -0.34, "lengths_Å": {"Si112–O135": 3.69, "H143–O105": 1.52, "H109–N115": 1.07, "O135–H143": 1.02, "O105–H109": 3.72, "Si112–N115": 1.85}}, {"state": "saddle 2", "is": "a saddle", "lengths_Å": {"Si112–O135": 2.33, "H143–O105": 1.53, "H109–N115": 1.03, "O135–H143": 1.03, "O105–H109": 3.41, "Si112–N115": 1.94}, "angles_deg": {"H143–O135–Si112": 123, "N115–Si112–O135": 73, "O135–H143–O105": 168, "H109–O105–H143": 41, "O105–H109–N115": 139, "Si112–N115–H109": 108}, "bonded_neighbours_Å": {"O105": "Si82 1.59", "H109": "N115 1.03", "Si112": "H113 1.49, O104 1.63, N124 1.70, N115 1.94", "N115": "H109 1.03, C116 1.47, C114 1.49, Si112 1.94", "O135": "H143 1.03, C133 1.46", "H143": "O135 1.03"}, "bader_charges_e": {"O105": -1.54, "H109": 0.51, "Si112": 2.97, "N115": -1.35, "O135": -1.26, "H143": 0.68}, "gap_eV": {"r²SCAN+rVV10": 4.61, "HSE06-D3(BJ)": 5.26}, "dipole_e_Å": 0.89}, {"state": "intermediate 3", "is": "a minimum", "energy_eV": -0.6, "lengths_Å": {"Si112–O135": 1.7, "H143–O105": 0.98, "H109–N115": 1.02, "O135–H143": 1.94, "O105–H109": 3.43, "Si112–N115": 2.16}}, {"state": "the path's end", "is": "a minimum", "energy_eV": -0.89, "lengths_Å": {"Si112–O135": 1.66, "H143–O105": 0.97, "H109–N115": 1.01, "O135–H143": 2.11, "O105–H109": 5.66, "Si112–N115": 4.81}, "bonded_neighbours_Å": {"O105": "H143 0.97, Si82 1.63", "H109": "N115 1.01", "Si112": "H113 1.47, O104 1.64, O135 1.66, N124 1.70", "N115": "H109 1.01, C114 1.45, C116 1.45", "O135": "C133 1.48, Si112 1.66", "H143": "O105 0.97"}, "bader_charges_e": {"O105": -1.48, "H109": 0.41, "Si112": 3.03, "N115": -1.16, "O135": -1.37, "H143": 0.66}, "gap_eV": {"r²SCAN+rVV10": 3.76, "HSE06-D3(BJ)": 4.67}, "dipole_e_Å": 0.29}, {"state": "the surface after the step", "is": "a minimum", "lengths_Å": {"Si112–O135": 1.66, "H143–O105": 0.97, "O135–H143": 2.12}, "stiff_vibrations_per_cm": [1304, 1364, 2270, 2989, 3631], "bonded_neighbours_Å": {"O105": "H143 0.97, Si82 1.63", "Si112": "H113 1.47, O104 1.64, O135 1.66, N124 1.70", "O135": "C133 1.47, Si112 1.66", "H143": "O105 0.97"}, "bader_charges_e": {"O105": -1.48, "Si112": 3.04, "O135": -1.38, "H143": 0.67}, "gap_eV": {"r²SCAN+rVV10": 4.54, "HSE06-D3(BJ)": 5.37}, "band_edges_from_the_vacuum_eV": {"r²SCAN+rVV10": {"highest_filled": -5.55, "lowest_empty": -1.01}, "HSE06-D3(BJ)": {"highest_filled": -6.25, "lowest_empty": -0.88}}, "dipole_e_Å": 0.42}, {"state": "the leaving gas", "is": "a molecule of C₂H₇N", "lengths_Å": {"H109–N115": 1.01}, "bonded_neighbours_Å": {"H109": "N115 1.01", "N115": "H109 1.01, C114 1.45, C116 1.45"}, "bader_charges_e": {"H109": 0.4, "N115": -1.14}, "homo_lumo_gap_eV": {"r²SCAN+rVV10": 5.13, "HSE06-D3(BJ)": 5.61}}]}, "structures": {"about": "Positions in Å of the reacting groups and the atoms that hold them, with the vacuum along +z. The slab is periodic in its plane, so two bonded atoms may be printed a cell apart. The minima and saddles are r²SCAN+rVV10's.", "the path's start": "Si82 3.46 2.59 12.79; O104 6.95 -0.97 14.36; O105 3.24 1.92 14.26; H109 3.91 1.30 14.62; Si112 6.84 -0.18 15.81; H113 7.55 -1.06 16.77; C114 4.50 -1.33 16.32; N115 5.15 -0.02 16.17; C116 4.79 0.84 17.30; H117 4.78 -2.00 15.51; H118 3.41 -1.22 16.29; H119 4.77 -1.80 17.28; H120 3.71 0.98 17.33; H121 5.25 1.82 17.22; H122 5.09 0.39 18.27; N124 7.57 1.34 15.86; C132 4.55 6.05 17.12; C133 4.09 5.19 15.96; C134 2.81 5.71 15.34; O135 3.91 3.87 16.47; H136 3.77 6.08 17.89; H137 5.46 5.63 17.57; H138 4.76 7.06 16.78; H139 4.89 5.18 15.19; H140 2.52 5.10 14.47; H141 2.00 5.68 16.07; H142 2.93 6.74 14.99; H143 3.58 3.31 15.76", "saddle 1": "Si82 3.48 2.50 12.87; O104 6.81 -0.86 14.37; O105 3.42 1.75 14.29; H109 4.19 1.09 14.97; Si112 6.59 0.01 15.74; H113 6.94 -0.89 16.86; C114 4.13 -0.86 16.21; N115 4.84 0.42 15.93; C116 4.65 1.29 17.12; H117 4.39 -1.62 15.48; H118 3.05 -0.69 16.15; H119 4.38 -1.21 17.22; H120 3.58 1.43 17.27; H121 5.10 2.26 16.97; H122 5.07 0.82 18.01; N124 7.46 1.44 15.87; C132 4.62 6.23 16.89; C133 4.06 5.39 15.77; C134 2.71 5.89 15.28; O135 3.94 4.05 16.27; H136 3.94 6.20 17.75; H137 5.59 5.85 17.21; H138 4.73 7.26 16.57; H139 4.77 5.39 14.93; H140 2.35 5.27 14.45; H141 1.98 5.84 16.10; H142 2.78 6.92 14.93; H143 3.65 3.46 15.55", "saddle 2": "Si82 3.33 2.59 12.75; O104 6.69 -0.86 14.24; O105 3.12 1.61 13.98; H109 4.27 -1.30 15.35; Si112 6.55 -0.50 15.82; H113 7.28 -1.44 16.73; C114 5.33 -3.01 15.63; N115 4.98 -1.62 16.03; C116 4.39 -1.62 17.38; H117 5.64 -3.03 14.59; H118 4.45 -3.65 15.76; H119 6.14 -3.38 16.25; H120 3.59 -2.36 17.43; H121 3.99 -0.63 17.60; H122 5.17 -1.88 18.10; N124 7.45 0.90 16.17; C132 5.17 1.93 18.06; C133 4.38 2.02 16.77; C134 2.89 2.00 17.06; O135 4.71 0.93 15.86; H136 4.99 0.98 18.58; H137 6.24 2.03 17.91; H138 4.84 2.73 18.73; H139 4.64 2.95 16.26; H140 2.32 2.02 16.13; H141 2.61 1.11 17.63; H142 2.62 2.88 17.65; H143 4.15 1.16 15.02", "the path's end": "Si82 3.39 2.75 12.77; O104 6.81 -0.97 14.25; O105 3.09 2.06 14.21; H109 2.70 -3.51 15.12; Si112 6.44 -0.31 15.71; H113 6.77 -1.31 16.73; C114 4.53 -4.21 15.66; N115 3.17 -3.81 15.97; C116 2.42 -4.89 16.59; H117 5.03 -3.42 15.09; H118 4.60 -5.14 15.07; H119 5.10 -4.36 16.58; H120 2.43 -5.83 16.01; H121 1.38 -4.59 16.73; H122 2.84 -5.11 17.58; N124 7.27 1.14 16.05; C132 2.71 -0.41 16.81; C133 4.11 0.12 16.97; C134 4.16 1.56 17.43; O135 4.81 -0.02 15.67; H136 2.17 0.15 16.05; H137 2.72 -1.47 16.53; H138 2.18 -0.30 17.76; H139 4.66 -0.51 17.68; H140 5.19 1.91 17.54; H141 3.63 2.21 16.73; H142 3.67 1.64 18.40; H143 3.70 1.39 14.55"}, "notes_on_the_results": {"doubts": ["The path's start lies 0.79 eV above the adsorbed complex. No path up to it was converged, so a higher saddle may lie there. Or a much easier way may start from that complex.", "Another proposed path, which might be lower, came to nothing in DFT. It reacted in another way first."]}, "run_times": ["search for the lowest product with the learned potential PET-MAD and D3(BJ), 2 runs (141 to 143 atoms): 768 to 885 s each on 16 vCPUs (AMD EPYC).", "first guesses at the step's saddles with the learned potential PET-MAD and D3(BJ), 2 runs (141 to 143 atoms): 550 to 659 s each on 16 vCPUs (AMD EPYC).", "relaxations with a learned potential, and not DFT, 3 runs (131 to 143 atoms): 33 to 67 s each on one shared H100.", "checks of the proposed structures with the learned potential PET-MAD and D3(BJ), 3 runs (141 to 143 atoms): 99 to 392 s each on 8 vCPUs (AMD EPYC, Intel Xeon).", "search for the step's paths with the learned potential PET-MAD and D3(BJ) (143 atoms): 4,802 s on 16 vCPUs (AMD EPYC).", "searches for saddles and their ends with a learned potential, and not DFT, 3 runs (143 atoms): 24 to 177 s each on one shared H100.", "single points of a molecule or a capped cluster in HSE06-D3(BJ), ωB97M-V, r²SCAN+rVV10, in a triple-zeta basis, in PySCF, 4 runs (10 to 24 atoms): 28 to 154 s each on 8 vCPUs (AMD EPYC).", "single points of a molecule or a capped cluster in HSE06-D3(BJ), ωB97M-V, r²SCAN+rVV10, in a triple-zeta basis, in PySCF, 4 runs (34 atoms): 208 to 461 s each on 16 vCPUs (AMD EPYC, Intel Xeon)."]}